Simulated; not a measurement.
{"formula": "K2LiAlF6", "space_group": "Fm-3m", "property": "refractive index and optical absorption", "method": {"name": "r²SCAN by independent particles, moved to HSE06's gap, without excitons, local fields, phonons or spin–orbit coupling", "program": "dft", "known_error": "In our tests on 54 crystals with direct gaps over 1.2 eV, it missed the refractive index measured below the gap by 3% on average, while Abbe numbers were about a quarter too high, and absorption near the edge was often only half the measured."}, "notes": ["The onsets rest on HSE06's gap, which is too narrow in such halides, and leave out excitons, which lower a real edge and so take back part of that error. In our tests on five, that gap lay from 1.5 eV under the measured edge of absorption to 0.3 above it.", "The remaining notes are on the crystal's structure and ground state.", "The gap of a halide in r²SCAN is typically 25 to 35% too narrow, by our tests."], "structure": {"cell": {"a": 7.816}, "sites": [["K", "8c", 0.25, 0.25, 0.25], ["Li", "4a", 0, 0, 0], ["Al", "4b", 0.5, 0.5, 0.5], ["F", "24e", 0.2671, 0, 0]], "relaxed_in": "r²SCAN", "starting_structure": "a measured one from the Crystallography Open Database"}, "values": {"refractive_index_at_long_wavelengths": 1.42, "electronic_permittivity": 2.0, "refractive_index_at_589_nm": 1.42, "abbe_number": 140, "onset_of_direct_absorption_at_1_per_μm_eV": 10.62, "onset_above_band_gap_eV": 0.41, "onset_of_direct_absorption_at_10_per_μm_eV": 11.01, "direct_absorption_at_589_nm_per_μm": 0, "efficiency_of_an_ideal_solar_cell_0.5_μm_thick_by_direct_absorption_percent": 0.0}, "measured": ["Measured on K2LiAlF6 (phase not stated): refractive index 1.39 (single crystal, at 589 nm, along c).", "Measured on LiK2AlF6 (phase not stated): refractive index 1.39 (at 589 nm, least principal value).", "Measured on K2LiAlF6 (phase not stated): refractive index 1.391 (single crystal, at 589 nm, in the basal plane)."], "ground_state": {"method": "r²SCAN", "program": "dft", "energy_above_hull_meV_per_atom": 0, "magnetic_order": "none"}, "notes_on_the_results": {"notes": ["Every transition is moved up by 1.32 eV, which makes the least direct gap 10.22 eV, as in HSE06. That is also its band gap.", "The transition across r²SCAN's least direct gap, at Γ, is forbidden or nearly so: its Kane energy 2|p|²/m is under 0.01 eV. The first transition at that point whose mean Kane energy is 1 eV or more lies 0.41 eV higher.", "Direct absorption that is under 1 per μm, but can still matter in a thick piece, begins at the least direct gap of 10.22 eV.", "Up to 17 eV, the mean ε₂, smoothed, has peaks of 2.6 at 14.2 eV and 1.6 at 15.8 eV."]}, "run_times": {"this_property": ["HSE06 single point (10 atoms, 4×4×4 k-mesh): 9 s on 16 vCPUs (AMD EPYC).", "r²SCAN single point with independent-particle optics, 2 runs (10 atoms, 5×5×5 k-mesh): 5 s (1 k-point for the optics, 25 empty bands) and 21 s (35 empty bands) on 4 vCPUs (AMD EPYC).", "Together these used 4.1 vCPU-minutes."]}}